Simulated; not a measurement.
{"formula": "Cd2SeS", "space_group": "P3m1", "property": "point defect", "of": {"defect": "F on Se's site"}, "method": {"name": "r²SCAN+rVV10 supercell at one k-point, searched from several starting structures in PBEsol, corrected for its size, and set against HSE06's band edges", "program": "VASP 6.6.1, with our DFT code for the band edges and the permittivity, and pydefect 0.10.1 for the correction", "known_error": "Twenty donors' levels were 0.15 eV from measured ones on average, but the seven deeper than 0.1 eV were 0.4 off and the worst 1.4; formation energies were 0.5 eV off for Schottky and Frenkel pairs, nearly all in halides, and a like calculation of neutral oxygen vacancies was 0.8 eV off."}, "notes": ["Charges from +1 to −1 were calculated, in a supercell of 48 atoms whose images lie 10.9 Å apart. There, at one mean-value k-point, away from Γ, VASP relaxed 13 defect structures with PBEsol, and then, with r²SCAN+rVV10, the best at each charge that the defect held. A relaxation stops, often at its first step in the second functional, once it is predicted to gain under 4 meV more in the first or 8 meV in the second, and that gain is counted. One that runs out of steps may have up to 50 meV left. The size correction (after Kumagai and Oba) uses a static permittivity of 9.1 to 9.6 by axis.", "Only the nearest neighbours are listed, so longer bonds may be left out.", "The remaining notes are on the crystal's structure and ground state.", "The gap in r²SCAN+rVV10 is typically 20 to 30% too narrow, by our tests."], "structure": {"cell": {"a": 4.227, "c": 6.896}, "sites": [["Cd", "1a", 0, 0, 0], ["Cd", "1b", "1/3", "2/3", 0.4787], ["Se", "1a", 0, 0, 0.6162], ["S", "1b", "1/3", "2/3", 0.111]], "relaxed_in": "r²SCAN+rVV10", "starting_structure": "a calculated one from the Materials Project"}, "values": {"host_band_gap_eV": 1.73, "stable_charges": [1, -1], "transition_levels": [{"charges": "+1/-1", "above_valence_band_eV": 1.58, "below_conduction_band_eV": 0.15}], "formation_energy_with_fermi_level_at_valence_band_top_eV": {"+1": -0.29, "-1": 2.88}, "formation_energy_with_fermi_level_in_mid_gap_eV": 0.58, "growth_for_these_energies": {"favours_the_defect": "most", "chemical_potentials_from_elements_at_0_K_eV": {"F": -3.79, "Se": -1.45}, "in_equilibrium_with": ["the phases into which the crystal would decompose, in its place", "elemental Cd", "solid CdSe from the Materials Project", "solid CdF₂ from the Materials Project"]}}, "ground_state": {"method": "r²SCAN+rVV10", "program": "our DFT code", "energy_above_hull_meV_per_atom": 7, "magnetic_order": "none"}, "notes_on_the_results": {"notes": ["Aligned by the mean electrostatic potential, HSE06's valence-band top lies 0.30 eV below r²SCAN+rVV10's, and its conduction-band bottom 0.25 eV above r²SCAN+rVV10's, whose gap is 1.19 eV with the supercell's settings. Unless it is said below, a deep level stays put while those edges move, so its depth changes by that edge's shift.", "The level (+1/−1) takes more than one electron at once (negative U), and there the charge 0 lies 0.13 eV higher by a hydrogen-like estimate.", "At a charge of +1, it has 3 Cd at 2.37 Å, where Se had 4 Cd at 2.62 to 2.65 Å (of which 1 Cd is now 3.40 Å away), and lies 0.4 Å off the site. At a charge of −1, it has 3 Cd at 2.20 to 2.43 Å, where Se had 4 Cd at 2.62 to 2.65 Å (of which 1 Cd is now 3.34 Å away), and lies 1.4 Å off the site, and 3 Cd atoms have moved 0.7 Å towards the defect's site.", "These energies put the crystal 7 meV per atom above its competing phases of other formulas, which is within the functional's error, so it is taken as level with them, which narrows the chemical potentials' range or fixes them.", "F₂ is taken as no richer than at 1000 K and 1 bar, and all else is at 0 K. With the Fermi level less than 0.29 eV above the valence-band top its energy is below zero, so it would form until it had pushed the Fermi level back."]}, "run_times": {"this_property": ["Our DFT code, r²SCAN single point, 2 runs (4 atoms): 7 s (144 k-points) and 11 s (450 k-points) on 4 vCPUs (AMD EPYC).", "Our DFT code, r²SCAN single point with band energies, 3 runs (4 atoms): from 7 s (144 k-points, bands at 3 k-points) to 11 s (240 k-points, bands at 4 k-points) on 4 vCPUs (AMD EPYC), summing to 28 s.", "Our DFT code, HSE06 single point (4 atoms, 196 k-points): 14 s on 16 vCPUs (AMD EPYC).", "Our DFT code, r²SCAN DFPT Γ-point phonons, permittivity and Born charges with their ground state (4 atoms, 243 k-points, further k-points of its own for the field's response): 39 s on 16 vCPUs (AMD EPYC).", "pydefect, finite-size charge corrections, 11 runs: 3 to 4 s each on 4 vCPUs (AMD EPYC), summing to 34 s.", "Its runs, timed or not, include those on the perfect crystal, and any on an element, but not those behind its hull of competing phases."]}}